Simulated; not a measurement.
{"formula": "LaMg2Al", "space_group": "Cmcm", "property": "optical response and colour of a metal", "method": {"name": "r²SCAN", "program": "dft", "known_error": "In our tests on 21 metals, its reflectance near 633 nm missed the measured one by 4 percentage points in the median, but by 19 to 28 in copper, TiN and AuAl₂, and in an earlier test by 38 in VN."}, "notes": ["The spectrum is that of independent particles, without local fields or spin–orbit coupling. The free electrons' damping isn't calculated, but taken as 0.1 eV. The transitions between bands are smeared by 0.1 eV, and their lifetimes, which would smooth peaks and dips, are left out.", "A reflectance is a flat surface's at normal incidence, and the colour is that of its mirror reflection in daylight. They and ε are means over polarisations. The film is free-standing and has that mean ε, and the sunlight is AM1.5G. The sphere is far smaller than the wavelength, and a value for a range is a mean over photon energy.", "r²SCAN misplaces the f levels of La, so the transitions from or to them are unreliable.", "The lowest plasmon is taken as the first energy at which ε₁ rises through zero with an ε₂ under 2, or under 5 if that zero is sharp. The strongest peak of energy loss can lie far higher. Over 8 eV ε₁ often grazes zero, so the plasmon can be many eV wide, and another zero could have counted. Its energy hasn't been tested against measurement."], "values": {"unscreened_plasma_energy_of_free_electrons_eV": 2.29, "least_unscreened_plasma_energy_over_polarisations_eV": 2.18, "polarisation_of_plasmon_and_onset": "along a", "lowest_plasmon_eV": 11.59, "interband_onset_eV": null, "reflectance_percent": {"450 nm": 66, "550 nm": 64, "633 nm": 65, "650 nm": 65}, "permittivity_at_633_nm": {"ε1": -9.2, "ε2": 27}, "interband_ε2": {"0.5 eV": 36, "0.75 eV": 40, "1 eV": 37, "1.25 eV": 44, "1.5 eV": 40, "2 eV": 26, "3 eV": 7.8, "5 eV": 5.3}, "plasmonic_quality_−ε1/ε2_at_633_nm": 0.34, "colour_CIELAB": {"L*": 84, "a*": 0, "b*": -1, "C*": 1}, "sunlight_absorbed_by_an_opaque_piece_percent": 37, "daylight_through_a_10_nm_film_percent": 19, "width_of_hyperbolic_range_eV": 0.0, "absorption_of_a_small_sphere_in_water_um2_per_um3": {"400 to 700 nm": 16, "700 to 1350 nm": 3.3}, "mean_interband_ε2_from_800_to_2500_nm": 40}, "structure": {"cell": {"a": 4.855, "b": 11.345, "c": 7.377}, "sites": [["La", "4c", 0, 0.0863, 0.25], ["Mg", "8f", 0, 0.3666, 0.0532], ["Al", "4c", 0, 0.7985, 0.25]], "relaxed_in": "r²SCAN", "starting_structure": "a calculated one from the Alexandria database"}, "ground_state": {"method": "r²SCAN", "program": "dft", "energy_above_hull_meV_per_atom": 43, "magnetic_order": "none"}, "notes_on_the_results": {"notes": ["The free electrons' plasma energy is 2.29 eV (2.4 along a, 2.2 along b and 2.2 along c). The plasmon is given for light polarised along a, where the crystal conducts best. That polarisation's ε₁ first rises through zero at 0.34 eV, but with an ε₂ of 52 that is too damped to count as a plasmon. The lowest zero that is sharp, or has little loss, is the plasmon at 11.59 eV.", "Up to 8 eV, the mean ε₂ of the transitions between bands has local peaks of 44 at 1.3 eV and 8.9 at 3.7 eV. For light polarised along a, the ε₂ of the transitions between bands is already over 1 at 0.3 eV, the lowest energy that is looked at, so no onset is given. A clear window, in which it stays under 1 just above the plasmon, is looked for only where the plasmon lies under 5 eV.", "At 633 nm, depending on the polarisation, it reflects 59% along a, 68% along b and 68% along c, a contrast of 9 points.", "The absorption of a small sphere of it in water has no strong, clear peak between 0.5 and 5 eV, but rises to 96 μm² per μm³ by 5 eV. The sphere's plasmon needs ε₁ near −3.5 and a small ε₂.", "From 1.47 eV to 1.69 eV, ε₁ is negative for one polarisation and positive for another, and that is the widest of several such stretches. But to count as hyperbolic it has to be larger in size than ε₂ in both, and no such range is 0.05 eV wide. Within that stretch it comes nearest at 1.59 eV, where ε is −1.9 + 31i along a, −5.0 + 46i along b and 4.1 + 42i along c."]}, "run_times": {"this_property": ["r²SCAN single point with independent-particle optics (8 atoms, 288 k-points, 144-point k-mesh for the optics, 116 bands, k·p interpolation between the k-points): 1.8 min on 4 vCPUs (AMD EPYC)."]}}